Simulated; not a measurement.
{"formula": "LaY3Sc4O12", "space_group": "Pm", "property": "phonon spectrum", "method": {"name": "harmonic phonons by finite displacements in r²SCAN", "program": "The DFT code for the forces and phonopy 4.13 for the interpolation, with our own scripts for the force constants and sums", "known_error": "In our tests of r²SCAN on insulators without moments, the highest optical frequency at Γ, without any longitudinal shift, was typically 1.3% from the measured one (91 crystals) and the entropy at 298 K 1.2% (62), with nine in ten within about 6 and 4%, but one soft polar mode was 30% too low."}, "notes": ["The force constants are from frozen waves at 8 distinct wavevectors, on a superlattice that is at least 10 Å across.", "The LO–TO splitting is from Born charges and ε∞ found by perturbation theory with r²SCAN.", "The optical frequencies at Γ are without the shift of the longitudinal modes.", "The sums over the modes are given whether or not the crystal survives to each temperature, and leave out anharmonicity and thermal expansion.", "An instability between the calculated wavevectors could be missed, as could a weak one to a uniform strain.", "The Debye temperature is that of a Debye spectrum with the same mean frequency, and can lie far from the usual one, which rests on the sound waves.", "The dispersion's lines are in the reciprocal axes of the conventional cell, and run from Γ up to the wave that doubles the primitive cell. A point with * is interpolated, which is least sure for the lowest branches, and can make a real mode imaginary. At ζ = 0 the longitudinal modes have their shift for that direction.", "Wavevectors q are in the reciprocal axes of the conventional cell.", "The remaining notes are on the crystal's structure and ground state.", "The gap in r²SCAN is typically 20 to 30% too narrow, by our tests."], "structure": {"cell": {"a": 5.485, "b": 7.959, "c": 5.741, "beta": 90.03}, "sites": [["La", "1a", -0.0026, 0, -0.0031], ["Y", "1a", 0.4645, 0, 0.5071], ["Y", "1b", 0.5029, 0.5, 0.3874], ["Y", "1b", 0.9655, 0.5, 0.8802], ["Sc", "2c", 0.4833, 0.255, 0.9462], ["Sc", "2c", 0.9872, 0.2538, 0.4437], ["O", "1a", 0.5825, 0, 0.8931], ["O", "1a", 0.8588, 0, 0.4116], ["O", "1b", 0.115, 0.5, 0.5], ["O", "1b", 0.3539, 0.5, 0.0059], ["O", "2c", 0.1847, 0.1944, 0.7431], ["O", "2c", 0.3008, 0.1888, 0.2579], ["O", "2c", 0.6844, 0.3206, 0.645], ["O", "2c", 0.7941, 0.3178, 0.139]], "relaxed_in": "r²SCAN", "starting_structure": "a calculated one from the Materials Project"}, "values": {"has_imaginary_modes": false, "highest_frequency_cm-1": 695, "optical_frequencies_at_gamma_cm-1": [97, 112, 114, 120, 128, 139, 143, 146, 148, 166, 171, 191, 194, 215, 221, 227, 242, 248, 255, 277, 287, 288, 298, 300, 303, 318, 331, 336, 338, 342, 345, 364, 365, 373, 379, 379, 413, 425, 426, 431, 438, 446, 453, 461, 468, 471, 482, 486, 489, 499, 503, 529, 531, 554, 612, 659, 667], "highest_longitudinal_frequency_at_gamma_cm-1": 695, "frequencies_at_zone_boundary_cm-1": {"q = (1/2, 0, 1/2)": [41, 72, 82, 100, 107, 117, 122, 126, 134, 137, 174, 179, 189, 198, 213, 215, 219, 220, 221, 226, 232, 243, 252, 256, 261, 269, 302, 311, 321, 331, 333, 341, 347, 351, 381, 382, 384, 388, 404, 404, 407, 416, 423, 430, 444, 446, 466, 470, 484, 493, 497, 497, 519, 520, 571, 573, 634, 638, 650, 651], "q = (0, 1/2, 0)": [74, 80, 83, 91, 94, 96, 122, 129, 142, 146, 154, 155, 160, 169, 198, 198, 216, 228, 231, 243, 262, 265, 269, 274, 290, 293, 301, 314, 321, 328, 332, 335, 357, 363, 369, 370, 374, 387, 392, 399, 426, 431, 437, 443, 458, 464, 469, 480, 488, 488, 502, 504, 507, 519, 522, 526, 623, 645, 663, 667], "q = (0, 1/2, 1/2)": [75, 80, 80, 85, 95, 114, 115, 125, 139, 147, 152, 152, 187, 195, 201, 206, 226, 236, 247, 252, 266, 267, 268, 276, 298, 301, 302, 304, 328, 334, 338, 340, 347, 354, 354, 359, 388, 392, 397, 404, 409, 417, 418, 424, 449, 464, 474, 476, 489, 489, 496, 504, 519, 522, 524, 529, 655, 659, 666, 673], "q = (1/2, 0, 0)": [77, 87, 92, 95, 104, 105, 108, 112, 129, 141, 156, 169, 169, 176, 185, 212, 216, 223, 230, 242, 253, 258, 265, 281, 290, 296, 304, 312, 328, 335, 338, 343, 351, 357, 360, 363, 371, 375, 403, 407, 407, 408, 424, 426, 441, 453, 464, 470, 472, 484, 484, 494, 534, 538, 554, 559, 649, 658, 659, 671], "q = (0, 0, 1/2)": [80, 86, 96, 100, 107, 111, 113, 126, 134, 148, 152, 159, 161, 165, 209, 212, 224, 231, 245, 247, 250, 251, 273, 276, 294, 298, 307, 313, 313, 321, 337, 348, 354, 362, 366, 369, 376, 382, 396, 407, 412, 417, 424, 428, 445, 458, 470, 479, 486, 493, 495, 506, 519, 527, 530, 535, 643, 655, 665, 680], "q = (1/2, 1/2, 0)": [82, 90, 92, 102, 105, 110, 116, 120, 125, 133, 144, 146, 171, 173, 188, 205, 230, 230, 248, 251, 260, 268, 268, 282, 288, 294, 300, 300, 327, 331, 342, 347, 353, 355, 356, 358, 373, 390, 392, 397, 411, 415, 423, 426, 443, 456, 462, 472, 480, 482, 483, 493, 532, 534, 555, 556, 649, 659, 665, 670], "q = (1/2, 1/2, 1/2)": [83, 97, 98, 105, 107, 112, 113, 121, 133, 151, 153, 156, 199, 204, 205, 208, 213, 221, 222, 227, 228, 238, 247, 259, 288, 300, 306, 309, 321, 324, 327, 331, 366, 377, 378, 385, 391, 392, 400, 402, 403, 403, 409, 411, 446, 458, 463, 470, 477, 487, 495, 498, 541, 546, 547, 547, 638, 643, 652, 657]}, "dispersion_cm-1": {"(ζ, 0, 0)": {"ζ = 0": [0, 0, 0, 97, 112, 114, 122, 128, 141, 144, 146, 148, 166, 191, 194, 200, 221, 226, 227, 242, 248, 255, 281, 287, 291, 298, 301, 315, 326, 331, 336, 342, 342, 348, 364, 365, 373, 379, 412, 419, 427, 431, 438, 446, 453, 461, 468, 471, 482, 486, 489, 499, 503, 511, 529, 554, 612, 658, 666, 683], "ζ = 1/4*": [57, 57, 95, 99, 109, 113, 120, 123, 128, 133, 140, 147, 178, 185, 194, 199, 210, 222, 229, 235, 254, 267, 275, 285, 291, 297, 299, 310, 335, 339, 342, 345, 349, 356, 360, 363, 367, 377, 392, 405, 415, 428, 431, 435, 448, 457, 465, 471, 474, 485, 488, 495, 522, 527, 538, 561, 628, 657, 665, 679], "ζ = 1/2": [77, 87, 92, 95, 104, 105, 108, 112, 129, 141, 156, 169, 169, 176, 185, 212, 216, 223, 230, 242, 253, 258, 265, 281, 290, 296, 304, 312, 328, 335, 338, 343, 351, 357, 360, 363, 371, 375, 403, 407, 407, 408, 424, 426, 441, 453, 464, 470, 472, 484, 484, 494, 534, 538, 554, 559, 649, 658, 659, 671]}, "(0, ζ, 0)": {"ζ = 0": [0, 0, 0, 97, 112, 120, 125, 139, 143, 143, 148, 161, 171, 175, 191, 197, 215, 221, 227, 242, 248, 255, 277, 288, 298, 300, 303, 316, 318, 332, 336, 339, 345, 358, 365, 366, 377, 379, 413, 425, 426, 431, 437, 446, 453, 453, 461, 468, 482, 485, 489, 499, 503, 529, 531, 554, 607, 649, 659, 667], "ζ = 1/4*": [41, 46, 67, 94, 105, 113, 126, 131, 134, 142, 153, 160, 167, 180, 187, 205, 212, 221, 238, 241, 248, 257, 276, 282, 291, 297, 308, 312, 322, 331, 334, 338, 347, 360, 367, 369, 375, 382, 400, 413, 428, 429, 438, 442, 455, 463, 468, 476, 483, 485, 490, 501, 504, 526, 528, 540, 616, 647, 661, 667], "ζ = 1/2": [74, 80, 83, 91, 94, 96, 122, 129, 142, 146, 154, 155, 160, 169, 198, 198, 216, 228, 231, 243, 262, 265, 269, 274, 290, 293, 301, 314, 321, 328, 332, 335, 357, 363, 369, 370, 374, 387, 392, 399, 426, 431, 437, 443, 458, 464, 469, 480, 488, 488, 502, 504, 507, 519, 522, 526, 623, 645, 663, 667]}, "(0, 0, ζ)": {"ζ = 0": [0, 0, 0, 97, 114, 115, 120, 128, 139, 144, 146, 148, 166, 173, 194, 194, 221, 227, 232, 243, 248, 257, 281, 287, 298, 298, 300, 303, 319, 331, 337, 342, 345, 357, 364, 373, 379, 379, 413, 414, 425, 427, 438, 444, 452, 461, 468, 471, 474, 483, 486, 499, 501, 529, 531, 549, 612, 657, 666, 691], "ζ = 1/4*": [55, 62, 97, 99, 111, 114, 119, 124, 132, 142, 143, 151, 167, 174, 193, 195, 225, 226, 239, 240, 257, 264, 275, 277, 289, 296, 304, 310, 316, 339, 343, 346, 350, 355, 361, 371, 379, 379, 391, 412, 419, 422, 440, 442, 443, 459, 469, 474, 486, 488, 492, 497, 505, 521, 539, 544, 623, 660, 664, 686], "ζ = 1/2": [80, 86, 96, 100, 107, 111, 113, 126, 134, 148, 152, 159, 161, 165, 209, 212, 224, 231, 245, 247, 250, 251, 273, 276, 294, 298, 307, 313, 313, 321, 337, 348, 354, 362, 366, 369, 376, 382, 396, 407, 412, 417, 424, 428, 445, 458, 470, 479, 486, 493, 495, 506, 519, 527, 530, 535, 643, 655, 665, 680]}}, "density_of_states": {"bin_width_cm-1": 40, "percent_of_modes": [0, 2, 9, 8, 6, 7, 7, 7, 9, 9, 8, 8, 6, 6, 0, 1, 6, 0]}, "mean_frequency_cm-1": 332, "mean_frequency_by_element_cm-1": {"La": 138, "Y": 171, "Sc": 301, "O": 398}, "debye_temperature_of_the_mean_frequency_K": 636, "widest_gap_cm-1": 34, "branch_groups": [{"branches": 56, "range_cm-1": [0, 573], "kinetic_energy_percent": {"O": 58, "Sc": 21, "Y": 16}}, {"branches": 4, "range_cm-1": [607, 695], "kinetic_energy_percent": {"O": 91}}], "zero_point_energy_meV_per_atom": 61.7, "vibrational_free_energy_meV_per_atom": {"50 K": 62, "100 K": 60, "200 K": 51, "298 K": 35, "600 K": -53, "1000 K": -226}, "vibrational_entropy_J_per_K_mol_atoms": {"50 K": 1.1, "100 K": 4.5, "200 K": 12.6, "298 K": 19.8, "600 K": 35.1, "1000 K": 47.3}, "isochoric_heat_capacity_J_per_K_mol_atoms": {"50 K": 2.6, "100 K": 7.8, "200 K": 15.8, "298 K": 19.8, "600 K": 23.4, "1000 K": 24.4}, "isochoric_specific_heat_at_298_K_J_per_g_K": 0.509, "mean_on_site_force_constant_N_per_m": {"La": 214, "Y": 205, "Sc": 274, "O": 169}, "rms_displacement_along_one_axis_at_298_K_Å": {"La": 0.07, "Y": 0.074, "Sc": 0.063, "O": 0.083}, "rms_displacement_along_one_axis_at_0_K_Å": {"La": 0.033, "Y": 0.038, "Sc": 0.039, "O": 0.057}, "rms_displacement_by_axis_at_298_K_Å": {"La": {"a": 0.071, "b": 0.07, "c": 0.068}, "Y": {"a": 0.072, "b": 0.084, "c": 0.065}, "Sc": {"a": 0.063, "b": 0.063, "c": 0.062}, "O": {"a": 0.081, "b": 0.089, "c": 0.079}}}, "ground_state": {"method": "r²SCAN", "program": "dft", "energy_above_hull_meV_per_atom": 20, "magnetic_order": "none"}, "notes_on_the_results": {"notes": ["The zone's boundary is listed only where a wave doubles the cell. The softest mode there has 59% of its kinetic energy on Y, 25% on O and 10% on Sc, and moves the atoms mostly along b."]}, "run_times": {"this_property": ["r²SCAN single point, 69 runs (20 atoms, 48 k-points): 40 to 57 s each on 4 vCPUs (Intel Xeon), summing to 56 min.", "r²SCAN single point, 222 runs (40 atoms, 24 k-points): 8 to 41 s each on 16 vCPUs, summing to 77 min.", "r²SCAN DFPT permittivity and Born charges with their ground state (20 atoms, 36 k-points, further k-points of its own for the field's response): 51 s on 4 vCPUs (Intel Xeon 6975P-C).", "phonopy, phonon spectrum and thermal properties from given force constants (20 atoms): 12 s on 4 vCPUs (Intel Xeon).", "phonopy, phonon density of states from given force constants (20 atoms): 4 s on 4 vCPUs (Intel Xeon).", "phonopy, phonon dispersion from given force constants (20 atoms): 2 s on 4 vCPUs (Intel Xeon).", "Together these used 24 vCPU-hours."]}}